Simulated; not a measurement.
{"formula": "BaAg2Au9", "space_group": "R-3m", "property": "plasma frequency and Fermi velocity", "method": {"name": "r²SCAN", "program": "The DFT code and BoltzTraP2 26.3.1", "known_error": "In our tests on 28 metals, its plasma frequencies missed the measured ones by 13% in the median and were mostly too high, most of all in the magnets Fe and FeSn, at 1.7 and 2.6 times the measured."}, "notes": ["BoltzTraP2 interpolated the bands from 663 irreducible k-points. The sums over the Fermi surface are at 300 K, without spin–orbit coupling. The plasma frequency is Drude's, unscreened. All electrons are taken to have one mean free path λ, which isn't calculated. Correlations that make electrons heavier are left out."], "structure": {"cell": {"a": 5.634, "c": 26.865}, "sites": [["Ba", "3a", 0, 0, 0], ["Ag", "6c", 0, 0, 0.1521], ["Au", "3b", 0, 0, 0.5], ["Au", "6c", 0, 0, 0.3337], ["Au", "18h", 0.1637, 0.8363, 0.2466]], "relaxed_in": "r²SCAN", "starting_structure": "a calculated one from the Alexandria database"}, "values": {"plasma_frequency_eV": 4.95, "rms_fermi_velocity_1e5_m_per_s": 8.64, "resistivity_times_mean_free_path_1e-16_ohm_m2": 18.1, "lowest_plasma_frequency_eV": 4.66, "highest_plasma_frequency_eV": 5.48, "resistivity_times_mean_free_path_along_best_axis_1e-16_ohm_m2": 14.8, "resistivity_times_mean_free_path_along_worst_axis_1e-16_ohm_m2": 20.4}, "ground_state": {"method": "r²SCAN", "program": "dft", "energy_above_hull_meV_per_atom": 46, "magnetic_order": "none"}, "notes_on_the_results": {"notes": ["The plasma frequency is 4.66 eV in the ab plane and 5.48 along c, with a root mean square of 4.95. On their own k-mesh, these sums have 0.26 states per eV and atom at the Fermi level.", "The resistivity times λ is 20.4 × 10⁻¹⁶ Ω m² in the ab plane and 14.8 along c, with a harmonic mean of 18.1."]}, "run_times": {"this_property": ["r²SCAN single point with band energies (12 atoms, 196 k-points, bands at 40 k-points): 32 s on 4 vCPUs (Intel Xeon).", "r²SCAN single point with band energies, 6 runs (12 atoms, 196 k-points): from 26 s (bands at 98 k-points) to 61 s (bands at 320 k-points) on 16 vCPUs (Intel Xeon), summing to 4.0 min.", "BoltzTraP2, band interpolation and Boltzmann transport, 4 runs (12 atoms, 4 bands): from 11 s (264 irreducible k-points) to 13 s (663 irreducible k-points) on 4 vCPUs (AMD EPYC), summing to 49 s.", "Together these used 69 vCPU-minutes."]}}